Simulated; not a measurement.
{"formula": "MnNi5Zn2", "space_group": "I4/mmm", "property": "plasma frequency and Fermi velocity", "method": {"name": "r²SCAN", "program": "The DFT code and BoltzTraP2 26.3.1", "known_error": "In our tests on 28 metals, its plasma frequencies missed the measured ones by 13% in the median and were mostly too high, most of all in the magnets Fe and FeSn, at 1.7 and 2.6 times the measured."}, "notes": ["BoltzTraP2 interpolated the bands from 1805 irreducible k-points. The sums over the Fermi surface are at 300 K, without spin–orbit coupling. The plasma frequency is Drude's, unscreened. All electrons are taken to have one mean free path λ, which isn't calculated. Correlations that make electrons heavier are left out.", "These are the figures of the magnetic order that is given, and can change much with that order.", "The remaining notes are on the crystal's structure and ground state.", "r²SCAN can give a metal moments that are too large, or that the real one lacks, and can choose the wrong order."], "values": {"plasma_frequency_eV": 3.46, "rms_fermi_velocity_1e5_m_per_s": 3.13, "resistivity_times_mean_free_path_1e-16_ohm_m2": 14.9, "lowest_plasma_frequency_eV": 2.82, "highest_plasma_frequency_eV": 3.74, "resistivity_times_mean_free_path_along_best_axis_1e-16_ohm_m2": 13.3, "resistivity_times_mean_free_path_along_worst_axis_1e-16_ohm_m2": 19.6}, "structure": {"cell": {"a": 3.654, "c": 13.666}, "sites": [["Mn", "2a", 0, 0, 0], ["Ni", "2b", 0, 0, 0.5], ["Ni", "8g", 0, 0.5, 0.1242], ["Zn", "4e", 0, 0, 0.2498]], "relaxed_in": "r²SCAN", "starting_structure": "a calculated one from the Alexandria database"}, "ground_state": {"method": "r²SCAN", "program": "dft", "energy_above_hull_meV_per_atom": 38, "magnetic_order": "antiferromagnetic"}, "notes_on_the_results": {"notes": ["The plasma frequency is 3.74 eV in the ab plane and 2.82 along c, with a root mean square of 3.46. On their own k-mesh, these sums have 0.53 states per eV and atom at the Fermi level.", "The resistivity times λ is 13.3 × 10⁻¹⁶ Ω m² in the ab plane and 19.6 along c, with a harmonic mean of 14.9."]}, "run_times": {"this_property": ["r²SCAN single point with band energies, 16 runs (16 atoms, 484 k-points, spin-polarised): from 20 s (bands at 56 k-points) to 63 s (bands at 320 k-points) on 16 vCPUs (AMD EPYC), summing to 13 min.", "BoltzTraP2, band interpolation and Boltzmann transport, 5 runs (16 atoms, 26 bands): from 6 s (56 irreducible k-points) to 37 s (1,805 irreducible k-points) on 4 vCPUs (AMD EPYC), summing to 72 s.", "Together these used 3.5 vCPU-hours."]}}